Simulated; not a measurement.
{"formula": "RhIn4", "space_group": "P4/mmm", "property": "plasma frequency and Fermi velocity", "method": {"name": "r²SCAN", "program": "The DFT code and BoltzTraP2 26.3.1", "known_error": "In our tests on 28 metals, its plasma frequencies missed the measured ones by 13% in the median and were mostly too high, most of all in the magnets Fe and FeSn, at 1.7 and 2.6 times the measured."}, "notes": ["BoltzTraP2 interpolated the bands from 168 irreducible k-points. The sums over the Fermi surface are at 300 K, without spin–orbit coupling. The plasma frequency is Drude's, unscreened. All electrons are taken to have one mean free path λ, which isn't calculated. Correlations that make electrons heavier are left out."], "structure": {"cell": {"a": 4.507, "c": 5.967}, "sites": [["Rh", "1a", 0, 0, 0], ["In", "4i", 0, 0.5, 0.2581]], "relaxed_in": "r²SCAN", "starting_structure": "a calculated one from the Alexandria database"}, "values": {"plasma_frequency_eV": 6.26, "rms_fermi_velocity_1e5_m_per_s": 8.19, "resistivity_times_mean_free_path_1e-16_ohm_m2": 11.5, "lowest_plasma_frequency_eV": 6.09, "highest_plasma_frequency_eV": 6.35, "resistivity_times_mean_free_path_along_best_axis_1e-16_ohm_m2": 11.2, "resistivity_times_mean_free_path_along_worst_axis_1e-16_ohm_m2": 11.7}, "ground_state": {"method": "r²SCAN", "program": "dft", "energy_above_hull_meV_per_atom": 64, "magnetic_order": "none"}, "notes_on_the_results": {"notes": ["The plasma frequency is 6.35 eV in the ab plane and 6.09 along c, with a root mean square of 6.26. On their own k-mesh, these sums have 0.54 states per eV and atom at the Fermi level.", "The resistivity times λ is 11.7 × 10⁻¹⁶ Ω m² in the ab plane and 11.2 along c, with a harmonic mean of 11.5.", "The remaining notes are on the crystal's structure and ground state.", "The crystal's relaxation began in space group P4/nbm with 10 atoms in the primitive cell, and ended within 0.03 Å of the higher symmetry of space group P4/mmm."]}, "run_times": {"this_property": ["r²SCAN single point with band energies, 3 runs (5 atoms, 360 k-points): from 15 s (bands at 72 k-points) to 36 s (bands at 320 k-points) on 4 vCPUs (Intel Xeon), summing to 68 s.", "BoltzTraP2, band interpolation and Boltzmann transport, 2 runs (5 atoms, 5 bands): 14 s (72 irreducible k-points) and 15 s (168 irreducible k-points) on 4 vCPUs (AMD EPYC).", "Together these used 6.5 vCPU-minutes."]}}